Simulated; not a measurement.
{"formula": "Si2ON2", "space_group": "Cmc2_1", "property": "a dopant's or impurity's charge states, levels and formation energy", "of": {"defect": "Ti on Si's site"}, "series": ["Guests on Si's site in Si2ON2 (Cmc2_1)", "Ti on Si's site in different crystals"], "results": {"r²SCAN": {"method": {"name": "r²SCAN supercell at one k-point, searched from several starting structures in PBEsol, corrected for its size, and set against HSE06's band edges, with the energies of the states that are stable or nearly so from a larger supercell of 160 atoms", "program": "VASP 6.6.1 for the supercells and the alignment of the band edges, and our DFT code for the host's permittivities, gap in HSE06 and competing phases, with our own scripts for the search, the relaxations and the size correction", "known_error": "As it's run here, against 45 measured levels of 3d metals on a site (19 in Si or Ge), this method was 0.21 eV off on average, or 17% of the gap (101% at worst), and mostly too high, where guessing mid-gap is 24% off. Any that it didn't find in the gap (8) count as at its edge. That missed our pass mark, since it often mistook the change from one guest to another. As it's run here, 30 levels of 3d metals were 0.19 eV from measured ones on average, or 22% of their mean depth, and mostly too high. Any that it didn't find in the gap (1) count as at its edge. The tests of the method as it's run here weren't blind: the calculation, and our rules for which values count, were refined after results on those cases had been seen, though nothing was fitted to them. With earlier builds and no larger supercell, a blind test passed our mark on 28 levels of Ti to Cu, nearly all in tetrahedral semiconductors, whose depths were 0.18 eV from measured ones on average (21% of the mean depth), though both in gaps of over 3.5 eV were 0.8 eV too high. Formation energies were checked only for 8 interstitial 3d metals in Si, and were 0.43 eV (16%) from measured ones on average, and mostly too low.", "formation_energies": "They are VASP's, all lowered by 0.16 eV, which is our DFT code's difference from it on single points at a charge of 0, each with its own elements. That is because VASP's PAW files here are lighter."}, "values": {"host_band_gap_in_HSE06_eV": 6.62, "stable_charges": [0, -1, -2, -3], "transition_levels": [{"charges": "0/-1", "above_valence_band_eV": 4.66, "below_conduction_band_eV": 1.95}, {"charges": "-1/-2", "above_valence_band_eV": 6.22, "below_conduction_band_eV": 0.4}, {"charges": "-2/-3", "above_valence_band_eV": 6.25, "below_conduction_band_eV": 0.37}], "formation_energy_with_fermi_level_at_valence_band_top_eV": {"0": 1.3, "-1": 5.96, "-2": 12.18, "-3": 18.43, "-4": 25.97}, "formation_energy_with_fermi_level_in_mid_gap_eV": 1.3, "growth_for_these_energies": {"favours_the_defect": "most", "chemical_potentials_from_elements_at_0_K_eV": {"Ti": -2.87, "Si": -1.69}, "in_equilibrium_with": ["N₂ gas at 1000 K and 1 bar", "solid TiN from the Materials Project", "solid SiO₂ from the Materials Project"]}, "unpaired_electrons": {"0": 0, "-1": 1, "-2": 0, "-3": 1}, "capture_of_a_carrier": {"charge_before": -1, "captures": "hole", "zero_phonon_line_eV": 4.66, "relaxation_energy_eV": 0.94, "mean_phonon_energy_meV": 102, "huang_rhys_factor": 9.2, "classical_barrier_to_nonradiative_capture_eV": 3.71, "emission_peak_if_radiative_eV": 3.73, "emission_width_at_300_K_eV": 0.74}}, "bader_charges": {"method": "Bader's partition of r²SCAN's density in our DFT code, on VASP's structures and spins, in units of e. They are usually much smaller than formal charges.", "by_the_cell's_charge": {"0": {"guest": 2.16, "atom_that_it_replaces": 3.26, "nearest_neighbours": [{"element": "O", "count": 1, "mean_charge": -1.45, "in_the_perfect_crystal": -1.7}, {"element": "N", "count": 3, "mean_charge": -2.14, "in_the_perfect_crystal": -2.41}]}, "−1": {"guest": 1.88, "atom_that_it_replaces": 3.26, "nearest_neighbours": [{"element": "O", "count": 1, "mean_charge": -1.52, "in_the_perfect_crystal": -1.7}, {"element": "N", "count": 3, "mean_charge": -2.26, "in_the_perfect_crystal": -2.41}]}, "−2": {"guest": 1.87, "atom_that_it_replaces": 3.26, "nearest_neighbours": [{"element": "O", "count": 1, "mean_charge": -1.37, "in_the_perfect_crystal": -1.7}, {"element": "N", "count": 3, "mean_charge": -2.26, "in_the_perfect_crystal": -2.41}]}, "−3": {"guest": 1.75, "atom_that_it_replaces": 3.26, "nearest_neighbours": [{"element": "O", "count": 1, "mean_charge": -1.57, "in_the_perfect_crystal": -1.7}, {"element": "N", "count": 3, "mean_charge": -2.28, "in_the_perfect_crystal": -2.41}]}}}, "second_code": {"method": "Our DFT code repeated the stable states in r²SCAN as single points on VASP's structures and spins, with its own PAW files and its own energies of the elements. It then searched each for a lower electronic state, with the spin free and the atoms held. The structures, the band edges, any change in a larger supercell and any hydrogen-like estimate are taken from the first calculation, so those aren't checked. For a localised carrier only the closed shell at its structure was repeated, since its energy is taken from that.", "levels_above_valence_band": {"(0/−1)": {"VASP_eV": 4.66, "dft_eV": 4.65, "difference_as_percent_of_the_gap": -0.3}, "(−1/−2)": {"VASP_eV": 6.22, "dft_eV": 6.28, "difference_as_percent_of_the_gap": 0.9}, "(−2/−3)": {"VASP_eV": 6.25, "dft_eV": 6.22, "difference_as_percent_of_the_gap": -0.4}}, "formation_energy_from_the_elements_in_mid_gap": {"dft_eV": 0.12, "difference_as_percent": -57.6}, "search_by_charge": {"0": "It found no state more than 0.05 eV lower.", "−1": "It found no state more than 0.05 eV lower.", "−2": "It found no state more than 0.05 eV lower.", "−3": "It found no state more than 0.05 eV lower."}}, "g0w0": {"method": "Our DFT code ran G₀W₀ from r²SCAN, without spin–orbit coupling, on the host's own cell, with a k-mesh of 3×3×3, and on the defect's closed shells, with the supercell's 80 sites and one k-point. A closed shell's quasiparticle gives the level with the atoms held, and our own code corrects that for the cell's size, taking its charge as a point. VASP's energy of the relaxation that follows is added where an electron leaves, and subtracted where one arrives. A level that takes several electrons at once is the mean of its steps. These levels weren't converged in the cell's size or checked against measurements, and a d or f level can depend strongly on the functional from which G₀W₀ starts.", "host's_gap_eV": 7.62, "levels": {"(0/−1)": {"r²SCAN's_level_as_percent_of_HSE06's_gap": 70, "G₀W₀'s_level_above_its_valence_band_eV": 4.99, "as_percent_of_its_gap": 65, "steps": [{"from_charge": 0, "to_charge": -1, "G₀W₀'s_level_with_the_atoms_held_eV": 5.91, "r²SCAN's_relaxation_energy_eV": 0.87, "change_in_a_larger_supercell_eV": -0.06}]}, "(−1/−2)": {"r²SCAN's_level_as_percent_of_HSE06's_gap": 94, "G₀W₀'s_level_above_its_valence_band_eV": 6.83, "as_percent_of_its_gap": 90, "steps": [{"from_charge": -2, "to_charge": -1, "G₀W₀'s_level_with_the_atoms_held_eV": 4.44, "r²SCAN's_relaxation_energy_eV": 2.33, "change_in_a_larger_supercell_eV": 0.06}]}, "(−2/−3)": {"r²SCAN's_level_as_percent_of_HSE06's_gap": 94, "G₀W₀'s_level_above_its_valence_band_eV": 6.85, "as_percent_of_its_gap": 90, "steps": [{"from_charge": -2, "to_charge": -3, "G₀W₀'s_level_with_the_atoms_held_eV": 7.84, "r²SCAN's_relaxation_energy_eV": 1.03, "change_in_a_larger_supercell_eV": 0.04}]}}}}, "HSE06": {"method": {"name": "HSE06 supercell at one k-point, with the atoms relaxed from where r²SCAN left them after a search in PBEsol, and corrected for its size, with r²SCAN's changes of energy in a larger supercell of 160 atoms", "program": "Our DFT code, after the semilocal runs in VASP 6.6.1, with our own scripts for the search, the relaxations and the size correction", "known_error": "As it's run here, against 45 measured levels of 3d metals on a site (19 in Si or Ge), this method was 0.18 eV off on average, or 16% of the gap (101% at worst), where guessing mid-gap is 24% off. Any that it didn't find in the gap (7) count as at its edge. That missed our pass mark, since it often mistook the change from one guest to another. As it's run here, 30 levels of 3d metals were 0.18 eV from measured ones on average, or 21% of their mean depth. Any that it didn't find in the gap (5) count as at its edge. The tests of the method as it's run here weren't blind: the calculation, and our rules for which values count, were refined after results on those cases had been seen, though nothing was fitted to them."}, "values": {"stable_charges": null, "transition_levels": null}}, "DD-RSH-CAM": {"method": {"name": "DD-RSH-CAM supercell at one k-point, with the atoms relaxed from where r²SCAN left them after a search in PBEsol, and also from where the other hybrid did, and corrected for its size, with r²SCAN's changes of energy in a larger supercell of 160 atoms", "program": "Our DFT code, after the semilocal runs in VASP 6.6.1, with our own scripts for the search, the relaxations and the size correction", "known_error": "As it's run here, against 42 measured levels of 3d metals on a site (19 in Si or Ge), this method was 0.23 eV off on average, or 19% of the gap (89% at worst), where guessing mid-gap is 24% off. Any that it didn't find in the gap (7) count as at its edge. That missed our pass mark, since it often mistook the change from one guest to another. It gave no value for 3 more. As it's run here, 27 levels of 3d metals were 0.44 eV from measured ones on average, or 51% of their mean depth. We count that as a miss. Any that it didn't find in the gap (7) count as at its edge. It gave no value for 3 more, which may be the harder ones. The tests of the method as it's run here weren't blind: the calculation, and our rules for which values count, were refined after results on those cases had been seen, though nothing was fitted to them."}, "values": {"host_band_gap_eV": 8.13, "stable_charges": null, "transition_levels": [{"charges": "+1/0", "above_valence_band_eV": null, "below_conduction_band_eV": null}, {"charges": "0/-1", "above_valence_band_eV": 5.01, "below_conduction_band_eV": 3.12}, {"charges": "-1/-3", "above_valence_band_eV": 7.41, "below_conduction_band_eV": 0.72}], "capture_of_a_carrier": {"charge_before": -1, "captures": "hole", "zero_phonon_line_eV": 5.01, "relaxation_energy_eV": 1.07, "mean_phonon_energy_meV": 108, "huang_rhys_factor": 10.0, "classical_barrier_to_nonradiative_capture_eV": 3.6, "emission_peak_if_radiative_eV": 3.93, "emission_width_at_300_K_eV": 0.81}}}}, "formation_energy_from_the_elements_in_mid_gap": {"about": "The guest comes from its element at 0 K, and any atom that it replaces returns to its own, so no compound limits their chemical potentials. The Fermi level is in the middle of HSE06's gap, and each method has its own lowest charge there. The elements have r²SCAN's structures and magnetic orders in each method, but for weak moments and moves worth under 0.05 eV, and any change that r²SCAN found in a larger supercell is added in each. Unless it's noted otherwise, the r²SCAN and rev-vdW-DF2 values are VASP's, shifted by our DFT code's difference from it on single points in r²SCAN. The HSE06 value comes from the same code and supercells as its levels, with no dispersion forces. The rev-vdW-DF2 value comes from single points in VASP on r²SCAN's structures and spins, at each charge within 0.5 eV of the lowest in r²SCAN. HSE06's and rev-vdW-DF2's formation energies haven't been checked against measurements.", "r²SCAN": {"program": "VASP, shifted towards our DFT code", "charge": 0, "energy_eV": 0.12}, "HSE06": {"no_value": "It isn't settled in this method."}, "rev-vdW-DF2": {"program": "VASP, shifted towards our DFT code", "charge": 0, "energy_eV": 0.12}, "agreement": {"on_the_sign": "they agree", "spread_eV": 0.0, "spread_as_percent_of_the_mean_size": 0}}, "explaining_quantities": {"about": "These are for the first supercell, and the charges that came out stable, except those whose energy is only an estimate. Each functional relaxes from the last one's structure, and stops once it's predicted to gain under 8 meV more (16 in r²SCAN, after its first step), so distances may be a few hundredths of an Å off its own minimum, or still the last one's. One k-point can split bonds that should be equal, by as much as 6% for a soft centre in a narrow gap, and so a splitting of that size doesn't show a real distortion. A guest's move off its site may be false too. Orbitals are Kohn–Sham ones at the supercell's one k-point, which misses the band edges, and count from that functional's own valence-band top with no correction for the cell's charge, so they aren't transition levels. The nearest atoms needn't all be bonded.", "host_band_edges_on_r²SCAN's_structure_with_the_mean_potentials_aligned": {"r²SCAN": {"valence_band_top_eV": 0.0, "conduction_band_bottom_eV": 5.63}, "HSE06": {"valence_band_top_eV": -0.72, "conduction_band_bottom_eV": 5.9}}, "host_static_permittivity_in_r²SCAN_principal_values": [5.4, 6.1, 6.5], "r²SCAN": {"moments_and_shares": "within VASP's atomic spheres", "nearest_atoms_of_the_replaced_atom_Å": {"O": [1.62], "N": [1.72, 1.72, 1.73]}, "by_charge": {"+1": {"is_settled": false, "nearest_atoms_Å": {"O": [1.84], "N": [1.86, 1.86, 1.89]}, "guest_off_its_site_Å": 0.13, "largest_move_of_a_host_atom_Å": 0.38, "percent_of_the_trapped_carrier_on_the_guest": 4}, "0": {"nearest_atoms_Å": {"O": [1.8], "N": [1.87, 1.88, 1.89]}, "guest_off_its_site_Å": 0.1, "largest_move_of_a_host_atom_Å": 0.29, "the_cell's_moment_μB": 0, "highest_filled_orbital": {"eV": -0.13, "percent_on_the_guest": 1}, "lowest_empty_orbital": {"eV": 3.65, "percent_on_the_guest": 87}}, "-1": {"nearest_atoms_Å": {"O": [1.85], "N": [1.96, 1.98, 1.98]}, "guest_off_its_site_Å": 0.2, "largest_move_of_a_host_atom_Å": 0.5, "the_cell's_moment_μB": 1, "moment_on_the_guest_μB": 0.86, "highest_filled_orbital": {"eV": 3.9, "percent_on_the_guest": 89}, "lowest_empty_orbital": {"eV": 4.89, "percent_on_the_guest": 90}}, "-2": {"nearest_atoms_Å": {"O": [1.83], "N": [1.96, 1.97, 2.12]}, "guest_off_its_site_Å": 0.5, "largest_move_of_a_host_atom_Å": 1.33, "the_cell's_moment_μB": 0, "highest_filled_orbital": {"eV": 2.94, "percent_on_the_guest": 50}, "lowest_empty_orbital": {"eV": 4.58, "percent_on_the_guest": 86}}, "-3": {"nearest_atoms_Å": {"N": [2.0, 2.01, 2.07], "O": [2.02]}, "guest_off_its_site_Å": 0.49, "largest_move_of_a_host_atom_Å": 1.76, "the_cell's_moment_μB": 1, "moment_on_the_guest_μB": 0.81, "highest_filled_orbital": {"eV": 4.0, "percent_on_the_guest": 88}, "lowest_empty_orbital": {"eV": 4.92, "percent_on_the_guest": 84}}}}, "HSE06": {"moments_and_shares": "Hirshfeld's and Voronoi's, in our DFT code", "nearest_atoms_of_the_replaced_atom_Å": {"O": [1.62], "N": [1.72, 1.72, 1.73]}, "by_charge": {"0": {"is_settled": false, "nearest_atoms_Å": {"O": [1.78], "N": [1.86, 1.87, 1.88]}, "guest_off_its_site_Å": 0.09, "largest_move_of_a_host_atom_Å": 0.26, "the_cell's_moment_μB": 0, "highest_filled_orbital": {"eV": -0.15, "percent_on_the_guest": 0}, "lowest_empty_orbital": {"eV": 4.95, "percent_on_the_guest": 70}}, "-1": {"is_settled": false, "nearest_atoms_Å": {"O": [1.83], "N": [1.95, 1.96, 1.96]}, "guest_off_its_site_Å": 0.2, "largest_move_of_a_host_atom_Å": 0.48, "the_cell's_moment_μB": 1, "moment_on_the_guest_μB": 0.84, "highest_filled_orbital": {"eV": 3.39, "percent_on_the_guest": 75}, "lowest_empty_orbital": {"eV": 6.35, "percent_on_the_guest": 68}}, "-3": {"is_settled": false, "nearest_atoms_Å": {"N": [1.99, 1.99, 2.09], "O": [2.01]}, "guest_off_its_site_Å": 0.49, "largest_move_of_a_host_atom_Å": 1.76, "the_cell's_moment_μB": 1, "moment_on_the_guest_μB": 0.86, "highest_filled_orbital": {"eV": 3.52, "percent_on_the_guest": 76}, "lowest_empty_orbital": {"eV": 6.13, "percent_on_the_guest": 46}}}}, "DD-RSH-CAM": {"moments_and_shares": "Hirshfeld's and Voronoi's, in our DFT code", "nearest_atoms_of_the_replaced_atom_Å": {"O": [1.61], "N": [1.72, 1.72, 1.73]}, "by_charge": {"+1": {"is_settled": false, "nearest_atoms_Å": {"O": [1.81], "N": [1.85, 1.85, 1.87]}, "guest_off_its_site_Å": 0.12, "largest_move_of_a_host_atom_Å": 0.35, "the_cell's_moment_μB": 1, "moment_on_the_guest_μB": 0.0, "highest_filled_orbital": {"eV": -0.12, "percent_on_the_guest": 1}, "lowest_empty_orbital": {"eV": 3.12, "percent_on_the_guest": 1}}, "0": {"is_settled": false, "nearest_atoms_Å": {"O": [1.77], "N": [1.85, 1.86, 1.87]}, "guest_off_its_site_Å": 0.09, "largest_move_of_a_host_atom_Å": 0.26, "the_cell's_moment_μB": 0, "highest_filled_orbital": {"eV": -0.15, "percent_on_the_guest": 0}, "lowest_empty_orbital": {"eV": 7.03, "percent_on_the_guest": 66}}, "-1": {"is_settled": false, "nearest_atoms_Å": {"O": [1.82], "N": [1.95, 1.96, 1.97]}, "guest_off_its_site_Å": 0.2, "largest_move_of_a_host_atom_Å": 0.48, "the_cell's_moment_μB": 1, "moment_on_the_guest_μB": 0.86, "highest_filled_orbital": {"eV": 2.5, "percent_on_the_guest": 73}, "lowest_empty_orbital": {"eV": 8.53, "percent_on_the_guest": 58}}, "-3": {"is_settled": false, "nearest_atoms_Å": {"N": [1.99, 1.99, 2.09], "O": [2.01]}, "guest_off_its_site_Å": 0.49, "largest_move_of_a_host_atom_Å": 1.76, "the_cell's_moment_μB": 1, "moment_on_the_guest_μB": 0.89, "highest_filled_orbital": {"eV": 2.61, "percent_on_the_guest": 71}, "lowest_empty_orbital": {"eV": 7.96, "percent_on_the_guest": 40}}}}}, "structure": {"host": {"relaxed_in": "r²SCAN", "relaxed_by": "our DFT code", "cell": {"a": 8.885, "b": 5.501, "c": 4.856}, "sites": [["Si", "8b", 0.1768, 0.1507, 0], ["O", "4a", 0, 0.2111, 0.0515], ["N", "8b", 0.2182, 0.1241, 0.6551]], "starting_structure": "a measured one from the Crystallography Open Database"}, "defect_in_r²SCAN": {"supercell_vectors_Å": [[8.885, -5.501, 0.0], [-8.885, -5.501, 0.0], [0.0, -5.501, -9.712]], "the_16_nearest_atoms_from_the_guest_by_charge_Å": {"+1, not settled": [["O", -1.74, 0.47, 0.39], ["N", 0.46, -0.26, -1.79], ["N", 1.16, 1.21, 0.81], ["N", 0.4, -1.67, 0.78], ["Si", 1.41, 0.99, -2.46], ["Si", 0.08, -1.77, 2.45], ["Si", 1.44, 1.0, 2.48], ["Si", 0.07, -1.78, -2.46], ["Si", 1.42, 2.69, 0.0], ["N", 1.0, 2.48, -1.66], ["Si", 1.31, -2.88, -0.01], ["Si", -3.16, -0.13, 0.0], ["N", 0.46, -0.25, 3.18], ["O", -1.51, -2.04, -2.14], ["N", 0.97, -3.02, -1.68], ["O", -1.5, -2.06, 2.71]], "0": [["O", -1.71, 0.44, 0.35], ["N", 0.46, -0.24, -1.8], ["N", 1.17, 1.23, 0.82], ["N", 0.38, -1.68, 0.79], ["Si", 1.4, 1.02, -2.46], ["Si", 0.05, -1.74, 2.46], ["Si", 0.06, -1.76, -2.46], ["Si", 1.42, 1.02, 2.48], ["Si", 1.42, 2.71, 0.01], ["Si", 1.33, -2.85, 0.0], ["N", 0.98, 2.5, -1.66], ["Si", -3.22, -0.04, 0.04], ["N", 0.45, -0.22, 3.19], ["O", -1.52, -2.03, -2.16], ["N", 0.95, -3.0, -1.67], ["O", -1.52, -2.03, 2.74]], "-1": [["O", -1.74, 0.58, 0.23], ["N", 1.37, 1.18, 0.77], ["N", 0.49, -0.31, -1.89], ["N", 0.42, -1.79, 0.74], ["Si", 0.13, -1.81, 2.38], ["Si", 1.53, 0.96, 2.42], ["Si", 1.43, 0.93, -2.49], ["Si", 1.52, 2.64, -0.04], ["Si", 0.12, -1.81, -2.5], ["N", 1.06, 2.44, -1.71], ["Si", -3.17, -0.07, -0.03], ["N", 0.54, -0.29, 3.12], ["Si", 1.38, -2.91, -0.05], ["O", -1.46, -2.13, -2.25], ["N", 1.01, -3.08, -1.73], ["O", -1.45, -2.06, 2.73]], "-2": [["O", -1.34, 1.19, -0.36], ["N", 0.75, -0.41, -1.76], ["N", 1.39, 1.07, 0.9], ["N", 0.74, -1.81, 0.83], ["Si", -2.44, -0.11, 0.12], ["Si", 1.7, 0.83, -2.37], ["Si", 1.72, 2.51, 0.08], ["Si", 0.43, -1.93, -2.38], ["Si", 0.39, -1.89, 2.46], ["N", 1.33, 2.34, -1.6], ["Si", 1.75, 0.85, 2.51], ["O", -1.14, -2.31, -2.15], ["N", 0.82, -0.4, 3.27], ["Si", 1.7, -2.96, 0.09], ["N", -3.07, -0.42, -1.57], ["N", -3.14, -1.73, 0.87]], "-3": [["N", 0.81, -1.71, 0.65], ["N", 1.41, 1.27, 0.67], ["O", -1.04, -0.49, 1.66], ["N", 0.74, -0.18, -1.92], ["Si", -2.5, 0.0, -0.25], ["Si", 0.27, -1.64, 2.26], ["Si", 1.79, 1.04, 2.29], ["Si", 0.43, -1.67, -2.59], ["Si", 1.77, 2.7, -0.13], ["Si", 1.7, 1.02, -2.57], ["N", 1.0, -0.24, 3.12], ["Si", 1.74, -2.8, -0.14], ["O", -1.15, -2.07, -2.43], ["N", 1.37, 2.56, -1.81], ["N", -3.01, -1.55, 0.54], ["Si", -2.4, -1.56, 2.19]]}}}, "notes": {"on all the methods": ["Charges from +2 to −4 were calculated, in a supercell of 80 atoms whose images lie 10.4 Å apart. There, at one mean-value k-point, away from Γ, VASP relaxed 95 defect structures with PBEsol, and then, with r²SCAN, the best at each charge that the defect held. A relaxation stops, often at its first step in the second functional, once it is predicted to gain under 4 meV more in the first or 8 meV in the second (16 after its first step), and that gain is counted. One that runs out of steps may have up to 50 meV left. The size correction (after Kumagai and Oba) uses a static permittivity of 5.4 to 6.5 by axis. Of the structures in PBEsol, 32 began from random distortions, at charges of 0, −1, −2 and −3. Where PBEsol left other forms near the best there, the lowest few were relaxed in r²SCAN too. Last, six in PBEsol began from the best structure of a nearby charge. That stage, with its finds carried to nearby charges, lowered the first supercell's own state by 0.15 eV at −2.", "An electron that might trap itself beside it wasn't sought.", "Every value leaves out spin–orbit coupling, which in r²SCAN hardly changes the host's gap.", "The host was relaxed with its symmetry kept. On a coarser k-mesh that both codes took, VASP's gap with the supercell's PAW files differs from our DFT code's in HSE06 by +0.005 eV (+0.1%), and in DD-RSH-CAM by +0.015 eV (+0.2%).", "DD-RSH-CAM's share of exact exchange comes from the electronic permittivity in r²SCAN, and wasn't made self-consistent. Fitted to the screening in the random-phase approximation on r²SCAN's bands, its inverse range is 1.41 Å⁻¹.", "The search can still miss a lower structure. In 91 settled defects of a random sample, twelve further random starting structures at each charge that they held lowered the least energy at some Fermi level by over 0.1 eV in 11, in r²SCAN's first supercell. The median of those falls was 0.4 eV (17% of the gap), and the largest 1.9 eV. Counting unstable charges too, 27 of 424 states fell by over 0.1 eV. This record's values include no such further random structures.", "At a charge of −2, the stage with random starts replaced the search's earlier state, for a gain of under 0.5 eV. That earlier state didn't go on to any larger supercell or hybrid, where it could be the lower. ", "To scale any error here, 0.1 eV is 1.5% of this crystal's gap in HSE06. The tests and other runs of ours that the methods' notes cite mostly used earlier builds of the programs."], "on r²SCAN": ["Aligned by the mean electrostatic potential, HSE06's valence-band top lies 0.72 eV below r²SCAN's, and its conduction-band bottom 0.27 eV above r²SCAN's, whose gap is 5.63 eV with the supercell's settings. Unless it is said below, a deep level stays put while those edges move, so its depth changes by that edge's shift.", "With r²SCAN, VASP also relaxed the states that are stable or nearly so in a larger supercell, of 160 atoms whose images lie 13.2 Å apart, and corrected them likewise. That changed their energies by −0.03 eV at +1 with the hole trapped, −0.04 eV at 0, −0.10 eV at −1, −0.05 eV at −2 and −0.01 eV at −3. The results include those changes, while the structures and the relaxation that follows a capture are the first cell's. Any other charge takes the change of the nearest one that was repeated without a trapped carrier. Counting from the valence-band top, the first cell alone gave (+1/0) at 0.37 eV; (0/−1) at 4.72 eV; (−1/−2) at 6.16 eV; (−2/−3) at 6.21 eV. Not all of that is settled.", "At a charge of 0, it has 1 O at 1.80 Å and 3 N at 1.88 Å, where Si had 1 O at 1.62 Å and 3 N at 1.72 Å. At a charge of −1, with one unpaired electron and 93% of the atoms' spin on one Ti, it has 1 O at 1.85 Å and 3 N at 1.97 Å, where Si had 1 O at 1.62 Å and 3 N at 1.72 Å. At a charge of −2, it has 1 O at 1.83 Å and 3 N at 1.96 to 2.12 Å, where Si had 1 O at 1.62 Å and 3 N at 1.72 Å, and lies 0.5 Å off the site, and one O atom has moved 1.3 Å off its site. At a charge of −3, with one unpaired electron and 94% of the atoms' spin on one Ti, it has 3 N at 2.00 to 2.07 Å and 1 O at 2.02 Å, where Si had 1 O at 1.62 Å and 3 N at 1.72 Å, and lies 0.5 Å off the site, and one O atom has moved 1.8 Å off its site. At a charge of +1 the defect has the localised hole. 65% of its orbital is on one N, with 8% on one O nearby. The N's 3 bonds to Si, of 1.72 Å, lengthen by 0.07 Å. Farther out, one O at 2.74 Å moves most, by 0.14 Å.", "At a charge of −1 the defect can capture a hole from the valence-band top, which frees 4.66 eV. The atoms then move, by 1.7 amu^½ Å in mass-weighted distance, and give 0.94 eV to phonons, so the emission peaks at 3.73 eV. Of that relaxation, 0.29 eV is the correction for the cell's size, mostly for the ions' polarisation beyond it. The motion and its forces are only those within the cell. By the forces that set off that motion, the phonons' mean energy is 102 meV, and so the Huang–Rhys factor is 9.2. That makes the band 0.73 eV wide at half its height in the cold, and 0.74 eV at 300 K. The two states' parabolas cross 3.7 eV up, which is the classical barrier to capture without light. Any error in HSE06's gap passes into these energies. Stiff modes rule the phonons' mean energy, so the Huang–Rhys factor is a lower bound. This isn't the light of a transition within Ti's own d or f shells, which wasn't calculated. The hole is taken from its band's edge, though by this method it first traps itself in this crystal, by 0.26 eV, which would lower the zero-phonon line by as much. In our tests of an earlier version of this method in GaN, emission peaks were 0.15 to 0.9 eV too low, or 4 to 26% of its gap.", "Where Ti has a partly filled d or f shell, its levels are less sure, since r²SCAN misplaces such a shell.", "A hole traps itself beside it by 0.37 eV, and in the perfect crystal by 0.26 eV, so the defect hardly binds it, and the energy and levels at a charge of +1 aren't counted.", "These numbers aren't settled, and are only for information. With the Fermi level at the valence-band top, the formation energy came out at 3.42 eV at a charge of +2 and 0.93 eV at +1. A localised carrier's energy is from an orbital of the distorted cell without it, and moves with its band edge from r²SCAN to HSE06. Counted from the valence-band top, the runs put the level (+1/0) at 0.37 eV.", "N₂ and O₂ are taken as no richer than at 1000 K and 1 bar, and all else is at 0 K. With the Fermi level less than 0.66 eV below the conduction-band bottom its energy is below zero, so it would form until it had pushed the Fermi level back.", "The size correction reaches 4.7 eV in the first supercell, so the energy at a charge of −3 and −4 is less sure. The charge −2 is stable by only 0.02 eV, which is within this method's error, so it may not be stable at all. HSE06 often makes so wide a gap too narrow, by a few tenths of an eV or, in the widest, by over 2 eV, so levels may lie further from one edge or both than is given, and one just inside the true gap may be missed. The edges' error also passes into the formation energies of charged states, and of those with a shallow or localised carrier.", "The chemical potentials rest on energies at 0 K in r²SCAN, by our DFT code, of the elements, the host and any competing phases, each relaxed within its symmetry and searched for lower magnetic states in small cells. Those phases were picked from lists of known and predicted crystals by earlier calculations and learned potentials' estimates, so one may have been missed. Unmeasured cells that seem to be only the host with a little of the guest weren't counted.", "Only the nearest neighbours are listed, so longer bonds may be left out."], "on HSE06": ["Our DFT code then relaxed the perfect cell and nine of the defect's structures in HSE06, on the same lattice. The perfect cell's atoms hardly moved. The valence-band top and the gap of 6.60 eV are HSE06's by our DFT code for the crystal's own cell, whose atoms were relaxed likewise, but on a k-mesh and with its symmetry kept. That narrowed the gap by 0.02 eV.", "At each structure's end our DFT code searched for a lower electronic state, with the net spin free. The atoms were held in that search, so it can miss a state that is lower only once they have moved. For the states that count it found none more than 0.03 eV lower.", "With r²SCAN, VASP also relaxed the states that are stable or nearly so in a larger supercell, of 160 atoms whose images lie 13.2 Å apart, and corrected them likewise. That changed their energies by −0.03 eV at +1, −0.04 eV at 0, −0.10 eV at −1, −0.05 eV at −2 and −0.01 eV at −3. HSE06 wasn't run in that cell, and its energies at those charges are given the same changes. Any other charge takes the change of the nearest one that was repeated without a trapped carrier. Where its own hole is spread and not trapped, that state takes the change of the one without it.", "Its levels in HSE06 aren't settled, since the study in r²SCAN, with self-interaction taken out, traps a hole on it, and the hybrid binds it less than that study does, and by under 0.6 eV if at all, starting from a structure from that study.", "Counting from the valence-band top, the study from r²SCAN's energies, in HSE06's gap of 6.62 eV on r²SCAN's structure, has (+1/0) at 0.37 eV; (0/−1) at 4.66 eV; (−1/−2) at 6.22 eV; (−2/−3) at 6.25 eV. That study's energy at a charge of +1 isn't plain r²SCAN's, whose self-interaction tends to spread a carrier. The trapped hole's energy is taken from its orbital, as calculated in the same structure without that carrier. Not all of that study's levels are settled.", "These further numbers aren't settled. By HSE06's own states, at +2, +1, 0, −1, −2, −3 and −4, (+1/0) lies 0.21 eV inside the valence band, (0/−1) lies 2.27 eV below the conduction-band bottom and (−1/−3) lies 0.40 eV below the conduction-band bottom."], "on DD-RSH-CAM": ["Our DFT code then relaxed the perfect cell and ten of the defect's structures in DD-RSH-CAM, on the same lattice. The perfect cell's atoms moved by up to 0.09 Å, which gained 0.27 eV, and the defect's structures were given the same moves beforehand. The valence-band top and the gap of 8.13 eV are DD-RSH-CAM's by our DFT code for the crystal's own cell, whose atoms were relaxed likewise, but on a k-mesh and with its symmetry kept. That narrowed the gap by 0.09 eV. DD-RSH-CAM's share of exact exchange falls from 100% at short range to 31% at long range, which is the inverse of the crystal's electronic permittivity, and is half way between at 0.3 Å.", "The study in r²SCAN has these doubts. A hole traps itself beside it by 0.37 eV, and in the perfect crystal by 0.26 eV, so the defect hardly binds it, and the energy and levels at a charge of +1 aren't counted. The hybrid started only from its structures and what those became in the other hybrid, so a level beside a charge of +1 isn't settled here either.", "At each structure's end our DFT code searched for a lower electronic state, with the net spin free. The atoms were held in that search, so it can miss a state that is lower only once they have moved. At a charge of −2 the state that counts is that search's, with opposed moments and no net spin, and lies 0.27 eV below the state with no net spin from which the search began, which is part of its gain on relaxing.", "At a charge of −2 the defect was also relaxed from the structure and spin that it has in HSE06, which gave no clearly lower state that it holds tightly.", "With r²SCAN, VASP also relaxed the states that are stable or nearly so in a larger supercell, of 160 atoms whose images lie 13.2 Å apart, and corrected them likewise. That changed their energies by −0.03 eV at +1, −0.04 eV at 0, −0.10 eV at −1, −0.05 eV at −2 and −0.01 eV at −3. DD-RSH-CAM wasn't run in that cell, and its energies at those charges are given the same changes. Any other charge takes the change of the nearest one that was repeated without a trapped carrier. Where its own hole is spread and not trapped, that state takes the change of the one without it.", "As the Fermi level rises through the gap, the defect's charge seems to go from +1 to 0, then −1, then −3. (+1/0) isn't settled, and came out 0.81 eV above the valence-band top and 7.32 eV below the conduction-band bottom. (0/−1) lies 5.01 eV above the valence-band top and 3.12 eV below the conduction-band bottom. (−1/−3) lies 7.41 eV above the valence-band top and 0.72 eV below the conduction-band bottom. It takes more than one electron at once (negative U), and there the charge −2 lies 0.67 eV higher.", "Counting from the valence-band top, the study from r²SCAN's energies, in HSE06's gap of 6.6 eV, has (+1/0) at 0.37 eV; (0/−1) at 4.66 eV; (−1/−2) at 6.22 eV; (−2/−3) at 6.25 eV. That puts (+1/0) 6.25 eV, (0/−1) 1.95 eV, (−1/−2) 0.40 eV and (−2/−3) 0.37 eV below HSE06's conduction-band bottom. That study's energy at a charge of +1 isn't plain r²SCAN's, whose self-interaction tends to spread a carrier. The trapped hole's energy is taken from its orbital, as calculated in the same structure without that carrier. Not all of that study's levels are settled.", "At a charge of 0, it has 1 O at 1.77 Å and 3 N at 1.86 Å, where Si had 1 O at 1.61 Å and 3 N at 1.72 Å. At a charge of +1, with one unpaired electron and 74% of the atoms' spin on one N, it has 1 O at 1.81 Å and 3 N at 1.85 Å, where Si had 1 O at 1.61 Å and 3 N at 1.72 Å. At a charge of −1, with one unpaired electron and 87% of the atoms' spin on one Ti, it has 1 O at 1.82 Å and 3 N at 1.96 Å, where Si had 1 O at 1.61 Å and 3 N at 1.72 Å. At a charge of −3, with one unpaired electron and 89% of the atoms' spin on one Ti, it has 3 N at 1.99 to 2.09 Å and 1 O at 2.01 Å, where Si had 1 O at 1.61 Å and 3 N at 1.72 Å, and lies 0.5 Å off the site, and one O atom has moved 1.8 Å off its site.", "At a charge of −2 it can rearrange, but the best such structure that was found misses being stable by 0.67 eV where it comes nearest: it has 1 O at 1.84 Å and 3 N at 1.99 to 2.07 Å, where Si had 1 O at 1.61 Å and 3 N at 1.72 Å, and lies 0.4 Å off the site, and one O atom has moved 1.2 Å off its site.", "The defect's own relaxation in DD-RSH-CAM gained 0.13 eV at +2, 0.04 eV at +1, 0.03 eV at 0, 0.03 eV at −1, 0.31 eV at −2, 0.17 eV at −3 and 0.31 eV at −4. With self-interaction taken out, the study in r²SCAN traps a hole 0.37 eV from the valence-band top, at a charge of +1. Methods can differ by half an eV or more on such a carrier, even on one structure.", "At a charge of −1 the defect can capture a hole from the valence-band top, which frees 5.01 eV. The atoms then move, by 1.7 amu^½ Å in mass-weighted distance, and give 1.07 eV to phonons, so the emission peaks at 3.93 eV. Of that relaxation, 0.30 eV is the correction for the cell's size, mostly for the ions' polarisation beyond it. The motion and its forces are only those within the cell. By the forces that set off that motion, the phonons' mean energy is 108 meV, and so the Huang–Rhys factor is 10.0. That makes the band 0.80 eV wide at half its height in the cold, and 0.81 eV at 300 K. The two states' parabolas cross 3.6 eV up, which is the classical barrier to capture without light. Any error in DD-RSH-CAM's gap passes into these energies. Stiff modes rule the phonons' mean energy, so the Huang–Rhys factor is a lower bound. This isn't the light of a transition within Ti's own d or f shells, which wasn't calculated. This hybrid's light, as it's calculated here, wasn't checked against measurement.", "Where Ti has a partly filled d or f shell, its levels are less sure, since its starting structures and spins come from semilocal functionals, and a hybrid too can misplace such a shell.", "In our tests on oxides of Zn, Cd or main-group metals, DD-RSH-CAM's gap was usually wider than the measured one, in nine of them by 0.7 eV on average. So this gap may be too wide, and levels may lie nearer one edge or both than is given.", "The search can miss holes that are trapped on separate anions, and the hybrid was given a further start for them only where its notes say so, on one choice of atoms. So a state with several holes may lie lower than any here, by some tenths of an eV or more, which would move or add levels on the valence band's side.", "Only the nearest neighbours are listed, so longer bonds may be left out."]}, "run_times": ["HSE06 single point, with a search for lower states, in our DFT code (80 atoms): 199 s on 8 vCPUs (AMD EPYC).", "HSE06 relaxation, with a search for lower states, in our DFT code (80 atoms): 94 s on 8 vCPUs (AMD EPYC).", "HSE06 band edges of the host in our DFT code (10 atoms): 11 s on 16 vCPUs (AMD EPYC).", "HSE06 relaxation of the host's own cell in our DFT code (10 atoms): 100 s on 8 vCPUs (Intel Xeon).", "HSE06 band edges of the host in our DFT code (10 atoms): 27 s on 8 vCPUs (Intel Xeon).", "HSE06 relaxation, with a search for lower states, in our DFT code, 9 runs (80 atoms): 13 to 40 s each on one H200.", "DD-RSH-CAM single point, with a search for lower states, in our DFT code, 2 runs (80 atoms): 191 to 254 s each on 8 vCPUs (AMD EPYC, Intel Xeon).", "DD-RSH-CAM relaxation, with a search for lower states, in our DFT code (80 atoms): 207 s on 8 vCPUs (AMD EPYC).", "DD-RSH-CAM band edges of the host in our DFT code (10 atoms): 16 s on 16 vCPUs (AMD EPYC).", "DD-RSH-CAM relaxation of the host's own cell in our DFT code (10 atoms): 52 s on 8 vCPUs (AMD EPYC).", "DD-RSH-CAM band edges of the host in our DFT code (10 atoms): 79 s on 8 vCPUs (Intel Xeon).", "DD-RSH-CAM relaxation, with a search for lower states, in our DFT code, 10 runs (80 atoms): 22 to 79 s each on one H200.", "r²SCAN single point, with a search for lower states, in our DFT code, 6 runs (80 atoms): 33 to 162 s each on 8 vCPUs (AMD EPYC, Intel Xeon).", "r²SCAN single point of a reference in our DFT code, 2 runs (2 atoms): 3 to 6 s each on 8 vCPUs (AMD EPYC).", "G₀W₀ of the host in our DFT code (10 atoms): 10 s on 16 vCPUs (AMD EPYC).", "G₀W₀ of a doped supercell in our DFT code, 2 runs (80 atoms): 42 to 47 s each on 16 vCPUs (AMD EPYC)."]}